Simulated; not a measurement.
{"title": "On SnF₄(001), Ga(NMe₂)₃ hands one NMe₂ to one Sn atom, and leaves with one of the surface's halogen atoms", "sort": "barrier of a ligand exchange", "process": "A model of a step in thermal atomic layer etching. Materials and reagents are varied systematically, so this pair needn't be a known or workable etch.", "equation": "F* + Ga(NMe₂)₃ → NMe₂* + GaF(NMe₂)₂", "notation": "A star marks what is bound to the surface. Each gas is the one written molecule, though some would condense or form dimers, as those of Al and Ga do strongly. NMe₂ is dimethylamide.", "surface": "SnF₄(001). The reacting atom is one of the top Sn atoms, chosen for its low coordination. It starts with 6 F as neighbours, of which 2 F are terminal. Only paths that hand the ligand to that atom were searched.", "series": [{"series": "On fluorides and fluorinated surfaces, Ga(NMe₂)₃ hands one NMe₂ to a metal atom, and leaves with one of the surface's halogen atoms", "what_changes": "the surface", "here": "SnF₄(001)"}, {"series": "On SnF₄(001), a reagent hands one NMe₂ to one Sn atom, and leaves with one of the surface's halogen atoms", "what_changes": "the reagent", "here": "Ga(NMe₂)₃"}, {"series": "On SnF₄(001), M(NMe₂)₃ hands one NMe₂ to one Sn atom, and leaves with one of the surface's halogen atoms", "what_changes": "the central atom M", "here": "Ga"}, {"series": "On SnF₄(001), GaL₃ hands one L to one Sn atom, and leaves with one of the surface's halogen atoms", "what_changes": "the ligand L", "here": "NMe₂"}], "method": {"slab": "The slab was cut from the crystal, at r²SCAN+rVV10's lattice, as a stoichiometric and nonpolar one whose ending the learned potential PET-MAD chose. Both its sides were relaxed in r²SCAN+rVV10 before its lowest atoms were held. For this record DFT relaxed all but the 40 held atoms of the slab's 150 (Sn₃₀F₁₂₀), in a periodic cell of 12.84 by 12.84 Å at 90° (1.65 nm²) that is 30 Å high.", "dft": "Plane-wave PAW DFT, with a cutoff of 570 eV (around which the plane waves fade out), the Γ point alone, Gaussian smearing of 0.02 eV and a dipole correction. Each gas is one molecule in a box, at the same cutoff. Structures were converged on r²SCAN+rVV10's own forces, to 0.03 eV/Å unless a doubt says otherwise, by our optimiser, in which a learned potential only chooses the next point. Each energy is then a single point with a search for lower electronic states, magnetic ones included. The values in HSE06-D3(BJ), rev-vdW-DF2 and RPBE are such single points on r²SCAN+rVV10's structures, and not those methods' own minima or saddles. RPBE has no dispersion term, so can put a state that dispersion binds, as it does a large adsorbed molecule, far too high.", "search": "Paths were searched with the potential PET-MAD (PET-MAD-S 1.6, learned from r²SCAN without spin), with D3(BJ) added. From 45 choices of reacting atoms it relaxed 442 poses with the bonds half made, tried to climb from 75 of them to saddles, and drove the bonds from 30 other starts, and found 49 paths, repeats included. The choices were of these sorts: Ga goes to a terminal F of the same Sn atom; Ga goes to a terminal F that isn't bonded to that Sn atom; Ga goes to a bridging F of the same Sn atom. 4 of the lowest paths were then tried in the DFT run that was kept. A path, or another reaction altogether, may exist. Where a path's products lie above its saddle, it was ranked mostly by their energy in the potential.", "warnings": "The optimiser's points go through the program's interface for dynamics, which can warn of a trajectory's energy whenever the search jumps to an unrelated structure. A real change of electronic state at a given structure shows against its single point, and is then listed as a doubt."}, "known_errors": ["This sort missed our check against the temperatures at which chlorosilanes begin to exchange Cl for F on fluoride powders, which tests only an order. Over 14 cases, the path's highest point over the free reagent in r²SCAN+rVV10 put 16 of 22 like pairs (73%) in the measured order, where the mark was 75% and chance gives 50%. No other reagent or sort of surface was tested. Si(CH₃)₄, which doesn't react, lay above SiCl₄ on 5 of the 5 fluorides that have both values, where the mark was 5 of 6. No single step's measured barrier was found.", "A search with twice the effort and another seed led DFT to a highest saddle or a product over 0.1 eV lower in 8 of 28 repeated cases (by up to 1.19 eV), and to another sort of outcome in 3. On bare oxides alone, it found a lower one in 4 of 7. A finer k-mesh changed 14 cases' energies by 0.003 eV on average (0.4% of their mean size), and by at most 0.01.", "Molecules and crystals passed our check of the changes between like cases, against measured or tabulated enthalpies, which include the vibrations that these energies lack. r²SCAN+rVV10's mean errors, with their shares of the enthalpies' mean size, were 0.17 eV (5%) for 19 sublimations of halides, 0.10 eV (9%) for 13 gaseous dimers and adducts, 0.31 eV (33%) for 9 gas reactions that each exchange two to four F for Cl (half of it from InF₃ alone) and 0.33 eV (35%) for 4 reactions that form gaseous acetylacetonates. In the first two groups its values mostly lie above the enthalpies. On r²SCAN+rVV10's structures the four shares were 4, 8, 50 and 52% in HSE06-D3(BJ); 11, 10, 39 and 46% in rev-vdW-DF2; 43, 42, 41 and 53% in RPBE; 4, 5, 35 and 24% in ωB97M-V.", "Energies are electronic ones, extrapolated to no smearing, with no zero-point, thermal or entropy terms and no spin–orbit coupling. They hold for this slab and coverage, and the slab's size wasn't varied for this case.", "No deeper bound state was searched for in this case."], "doubts": ["Some of these results are doubtful; see the notes after them."], "reacting_bonds": {"where_the_product's_search_began": "Ga goes to a terminal F of the same Sn atom", "bonds_to_form": ["N161–Sn13", "Ga151–F79"], "bonds_to_break": ["Ga151–N161"], "bonds_free_to_break_or_stay": ["F79–Sn13"]}, "outcome": "No path for this step was found, so the barrier is unknown. The search ended thus: “The search hadn't ended after 540 DFT calculations.” The product is the lowest that a separate search with the potential found, relaxed by DFT.", "values": [{"quantity": "barrier", "definition": "No path was found.", "eV": null}, {"quantity": "adsorption energy", "definition": "The energy of the adsorbed complex less that of the reactants apart. It's negative where the gas binds. That state is a chemically bound adduct, with Ga151–F79 formed. Only places near the reacting sites were searched.", "eV": {"r²SCAN+rVV10": -2.22, "HSE06-D3(BJ)": -1.67, "rev-vdW-DF2": -2.15, "RPBE": -0.32}, "agreement": "The slab's 3 methods with dispersion agree on the sign, and span 0.55 eV, or 25% of r²SCAN+rVV10's value. RPBE, without dispersion, has the same sign as r²SCAN+rVV10."}, {"quantity": "reaction energy", "definition": "The energy of the products apart less that of the reactants apart. It's negative where the step releases energy.", "eV": {"r²SCAN+rVV10": -0.72, "HSE06-D3(BJ)": -0.74, "rev-vdW-DF2": -0.77, "RPBE": -0.48}, "agreement": "The slab's 3 methods with dispersion agree on the sign, and span 0.05 eV, or 7% of r²SCAN+rVV10's value. RPBE, without dispersion, has the same sign as r²SCAN+rVV10."}], "notes": ["DFT also converged a saddle of a proposed path, at -0.87 eV from the reactants apart, which isn't on the path that is given.", "HSE06-D3(BJ)'s values are less sure, since the program warned of the adsorbed complex (gap may close)."], "states": {"about": "All of these are r²SCAN+rVV10's, unless a key names another method. An atom's number is its place in the cell, and a bonded neighbour is any atom within about 1.3 times the sum of the covalent radii, which at a saddle can be a mere contact. Energies count from the surface before the step, with any arriving gas far away. Atoms' moments are Hirshfeld's. A slab's gap and edges are those of the whole thin slab at its k-points, surface states and underside included, so they aren't the material's own. Where a molecule has no bound empty level, its LUMO is a state of its box. The dipole is the whole cell's, and is positive where its positive end is on top.", "in_order": [{"state": "the surface before the step", "is": "a minimum", "lengths_Å": {"F79–Sn13": 1.87}, "bonded_neighbours_Å": {"Sn13": "F79 1.87, F80 1.89, F78 2.03, F83 2.03, F117 2.03, F92 2.03", "F79": "Sn13 1.87"}, "bader_charges_e": {"Sn13": 2.87, "F79": -0.66}, "gap_eV": {"r²SCAN+rVV10": 4.47, "HSE06-D3(BJ)": 5.94}, "band_edges_from_the_vacuum_eV": {"r²SCAN+rVV10": {"highest_filled": -11.32, "lowest_empty": -6.85}, "HSE06-D3(BJ)": {"highest_filled": -12.55, "lowest_empty": -6.61}}, "dipole_e_Å": 0.0}, {"state": "the arriving gas", "is": "a molecule of GaC₆H₁₈N₃", "lengths_Å": {"Ga151–N161": 1.81}, "bonded_neighbours_Å": {"Ga151": "N152 1.81, N161 1.81, N170 1.81", "N161": "C163 1.44, C162 1.44, Ga151 1.81"}, "bader_charges_e": {"Ga151": 1.65, "N161": -1.27}, "homo_lumo_gap_eV": {"r²SCAN+rVV10": 4.29, "HSE06-D3(BJ)": 4.8}}, {"state": "the adsorbed complex", "is": "a minimum off the path, the lowest that was found with the gas whole, which may lie at another site", "energy_eV": -2.22, "lengths_Å": {"Ga151–N161": 1.83, "N170–Sn13": 2.12, "Ga151–F79": 1.94}, "bonded_neighbours_Å": {"Sn13": "F80 1.89, F83 2.07, F92 2.12, F117 2.13, F78 2.16, F79 2.24, N170 2.12", "F79": "Ga151 1.94, Sn13 2.24", "Ga151": "N161 1.83, N152 1.83, N170 2.05, F79 1.94", "N161": "C162 1.45, C163 1.45, Ga151 1.83", "N170": "C172 1.48, C171 1.50, Ga151 2.05, Sn13 2.12"}, "bader_charges_e": {"Sn13": 2.67, "F79": -0.77, "Ga151": 1.78, "N161": -1.22, "N170": -1.21, "sum over the atoms from the gas": 0.71}, "moments_muB": {"cell": 0.19, "Sn13": 0.0}, "gap_eV": {"r²SCAN+rVV10": 0.03, "HSE06-D3(BJ)": 0.05}, "dipole_e_Å": 1.78, "other_bonds_since_the_reactants": "Sn13–N170 formed"}, {"state": "the surface after the step", "is": "a minimum", "lengths_Å": {"N161–Sn13": 1.99}, "bonded_neighbours_Å": {"Sn13": "F80 1.90, F117 2.07, F78 2.07, F83 2.10, F92 2.10, N161 1.99", "N161": "C163 1.46, C162 1.46, Sn13 1.99"}, "bader_charges_e": {"Sn13": 2.61, "N161": -1.16}, "gap_eV": {"r²SCAN+rVV10": 0.79, "HSE06-D3(BJ)": 1.7}, "band_edges_from_the_vacuum_eV": {"r²SCAN+rVV10": {"highest_filled": -6.95, "lowest_empty": -6.16}, "HSE06-D3(BJ)": {"highest_filled": -7.64, "lowest_empty": -5.94}}, "dipole_e_Å": 0.62}, {"state": "the leaving gas", "is": "a molecule of GaC₄H₁₂N₂F", "lengths_Å": {"Ga151–F79": 1.76}, "bonded_neighbours_Å": {"F79": "Ga151 1.76", "Ga151": "F79 1.76, N152 1.79, N170 1.79"}, "bader_charges_e": {"F79": -0.75, "Ga151": 1.75}, "homo_lumo_gap_eV": {"r²SCAN+rVV10": 4.14, "HSE06-D3(BJ)": 4.94}}]}, "structures": {"about": "Positions in Å of the reacting groups and the atoms that hold them, with the vacuum along +z. The minima and saddles are r²SCAN+rVV10's. The slab is periodic in its plane, so two bonded atoms may be printed a cell apart.", "the surface before the step": "Sn13 6.42 0.00 15.54; F78 7.06 1.93 15.56; F79 6.42 0.00 17.41; F80 6.42 0.00 13.65; F83 8.35 -0.64 15.56; F92 5.78 -1.93 15.56; F117 4.49 0.64 15.56", "the surface after the step": "Sn13 6.41 0.03 15.67; F78 7.13 1.96 15.47; F80 6.43 -0.03 13.77; F83 8.39 -0.65 15.62; F92 5.76 -1.97 15.62; F117 4.43 0.60 15.47; N161 6.27 0.31 17.64; C162 7.53 0.49 18.35; C163 5.36 -0.59 18.35; H164 8.06 -0.45 18.55; H165 7.30 0.98 19.30; H166 8.19 1.16 17.80; H167 5.12 -0.12 19.30; H168 5.79 -1.58 18.55; H169 4.42 -0.71 17.80"}, "notes_on_the_results": {"doubts": ["In the adsorbed complex the gap has closed, or nearly, so electrons have probably moved in a way that this functional and cell describe poorly."]}, "run_times": ["search for a molecule's low forms with the learned potential OrbMol-v2, 2 runs (20 to 28 atoms): 96 to 105 s each on 8 vCPUs (AMD EPYC, Intel Xeon).", "search for the step's paths with the learned potential PET-MAD and D3(BJ), 2 runs (178 atoms): 13,842 to 15,207 s each on 16 vCPUs (AMD EPYC).", "r²SCAN+rVV10 relaxation, with the learned potential PET-MAD choosing the steps, 14 runs (150 to 178 atoms): 55 to 616 s each on 16 vCPUs (AMD EPYC, AMD EPYC 9755, Intel Xeon, Intel Xeon 6975P-C, Intel Xeon Platinum 8375C).", "r²SCAN+rVV10 single point, with a search for lower electronic states, 14 runs (150 to 178 atoms): 83 to 1,079 s each on 16 vCPUs (AMD EPYC, AMD EPYC 9755, Intel Xeon, Intel Xeon 6975P-C, Intel Xeon Platinum 8488C).", "r²SCAN+rVV10 relaxation of a molecule in the DFT code, with the learned potential PET-MAD choosing the steps (28 atoms): 31 s on 16 vCPUs (AMD EPYC).", "r²SCAN+rVV10 single point of a molecule in the DFT code, with a search for lower electronic states, 3 runs (20 to 28 atoms): 36 to 55 s each on 16 vCPUs (AMD EPYC, Intel Xeon).", "r²SCAN+rVV10 search for saddles and their ends in the DFT code, with the learned potential PET-MAD choosing the steps, 2 runs (178 atoms): 14,346 to 32,246 s each on 16 vCPUs (AMD EPYC, Intel Xeon 6975P-C).", "search for the lowest product with the learned potential PET-MAD and D3(BJ) (178 atoms): 806 s on 16 vCPUs (AMD EPYC).", "r²SCAN+rVV10 relaxation of a molecule in the DFT code, with the learned potential PET-MAD choosing the steps, 2 runs (20 atoms): 36 to 152 s each on 8 vCPUs (AMD EPYC, AMD EPYC 9755).", "r²SCAN+rVV10 single point of a molecule in the DFT code, with a search for lower electronic states, 2 runs (20 atoms): 37 to 58 s each on 8 vCPUs (AMD EPYC, AMD EPYC 9755).", "rev-vdW-DF2 single point of a molecule in the DFT code, with a search for lower electronic states, 3 runs (20 to 28 atoms): 24 to 44 s each on 16 vCPUs (AMD EPYC, Intel Xeon).", "RPBE single point of a molecule in the DFT code, with a search for lower electronic states, 3 runs (20 to 28 atoms): 15 to 16 s each on 16 vCPUs (AMD EPYC).", "HSE06-D3(BJ) single point of a molecule in the DFT code, with a search for lower electronic states, 3 runs (20 to 28 atoms): 10 to 15 s each on one H200.", "rev-vdW-DF2 single point of a molecule in the DFT code, with a search for lower electronic states (20 atoms): 39 s on 8 vCPUs (AMD EPYC 9755).", "RPBE single point of a molecule in the DFT code, with a search for lower electronic states (20 atoms): 22 s on 8 vCPUs (AMD EPYC 9755).", "HSE06-D3(BJ) single point of a molecule in the DFT code, with a search for lower electronic states (20 atoms): 11 s on one H100.", "rev-vdW-DF2 single point, with a search for lower electronic states, 5 runs (150 to 178 atoms): 56 to 952 s each on 16 vCPUs (AMD EPYC, Intel Xeon 6975P-C, Intel Xeon Platinum 8488C).", "RPBE single point, with a search for lower electronic states, 5 runs (150 to 178 atoms): 42 to 349 s each on 16 vCPUs (AMD EPYC, AMD EPYC 9755, Intel Xeon, Intel Xeon 6975P-C).", "HSE06-D3(BJ) single point, with a search for lower electronic states (150 atoms): 19 s on one H200.", "HSE06-D3(BJ) single point, with a search for lower electronic states, 3 runs (158 to 178 atoms): 21 to 41 s each on one H100.", "r²SCAN+rVV10 force constants by finite differences in the DFT code, 5 runs (28 to 178 atoms): 405 to 6,725 s each on 16 vCPUs (AMD EPYC, AMD EPYC 9755, Intel Xeon 6975P-C).", "r²SCAN+rVV10 force constants by finite differences in the DFT code (20 atoms): 236 s on 8 vCPUs (AMD EPYC 9755).", "ωB97M-V single point, with a search for lower electronic states (150 atoms): 40 s on one H200.", "search for low forms with the learned potential PET-MAD and D3(BJ) (158 atoms): 2,563 s on 16 vCPUs (AMD EPYC).", "HSE06-D3(BJ) single point, with a search for lower electronic states (158 atoms): 393 s on 16 vCPUs (AMD EPYC).", "r²SCAN+rVV10 relaxation of a molecule in the DFT code, with the learned potential OrbMol-v2 choosing the steps, 2 runs (20 to 28 atoms): 26 to 39 s each on 16 vCPUs (AMD EPYC).", "ωB97M-V single point of a molecule in the DFT code, with a search for lower electronic states, 2 runs (20 to 28 atoms): 17 to 29 s each on one H200."]}